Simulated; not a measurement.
{"formula": "Mg5In6", "space_group": "P-1", "property": "electric field gradients and quadrupole couplings", "method": {"name": "r²SCAN", "program": "dft", "known_error": "In our tests on 74 crystals, 83 quadrupole couplings of various elements lay typically 10% from the measured ones, and within 25% four times in five, though small ones can be far off."}, "notes": ["The gradients are for atoms at rest. Vzz is the tensor's principal value of largest size. A coupling is the size of eQVzz/h, for the isotope's tabulated quadrupole moment Q (Stone, IAEA, INDC(NDS)-0833, 2021). A site's number counts its element's sites in the structure's order.", "Spin–orbit coupling is left out, which can move the gradients at and beside In. In our tests it moved some heavy elements' by next to nothing, and Bi's in Bi₂Se₃ by over half.", "The remaining notes are on the crystal's structure and ground state.", "The crystal's structure is within 0.1 Å of space group C2/m."], "caution": "Some of these results are doubtful; see the notes after them.", "structure": {"cell": {"a": 5.42, "b": 6.35, "c": 8.278, "alpha": 112.37, "beta": 91.09, "gamma": 89.9}, "sites": [["Mg", "1a", 0, 0, 0], ["Mg", "2i", 0.3213, 0.3369, 0.674], ["Mg", "2i", 0.3337, 0.8331, 0.6667], ["In", "2i", 0.1681, 0.4184, 0.3291], ["In", "2i", 0.1685, 0.9113, 0.3294], ["In", "2i", 0.5005, 0.745, 1]], "relaxed_in": "r²SCAN", "starting_structure": "a calculated one from the Alexandria database"}, "values": {"sites": {"Mg1": {"Vzz_1e21_V_per_m2": 0.58, "asymmetry": 0.26, "isotope": "25Mg", "quadrupole_coupling_size_MHz": 2.8, "highest_NQR_line_MHz": 0.828}, "Mg2": {"Vzz_1e21_V_per_m2": 0.33, "asymmetry": 0.26, "isotope": "25Mg", "quadrupole_coupling_size_MHz": 1.59, "highest_NQR_line_MHz": 0.472}, "Mg3": {"Vzz_1e21_V_per_m2": 0.25, "asymmetry": 0.14, "isotope": "25Mg", "quadrupole_coupling_size_MHz": 1.18, "highest_NQR_line_MHz": 0.354}, "In1": {"Vzz_1e21_V_per_m2": 3.62, "asymmetry": 0.87, "Vzz_axis": "at 79° to its shortest bond (to Mg)", "isotope": "115In", "quadrupole_coupling_size_MHz": 67.6, "highest_NQR_line_MHz": 10.5}, "In2": {"Vzz_1e21_V_per_m2": 3.78, "asymmetry": 0.8, "Vzz_axis": "at 79° to its shortest bond (to Mg)", "isotope": "115In", "quadrupole_coupling_size_MHz": 70.5, "highest_NQR_line_MHz": 11.1}, "In3": {"Vzz_1e21_V_per_m2": -4.34, "asymmetry": 0.57, "Vzz_axis": "at 29° to its shortest bond (to Mg)", "isotope": "115In", "quadrupole_coupling_size_MHz": 81.1, "highest_NQR_line_MHz": 13.1}}}, "ground_state": {"method": "r²SCAN", "program": "dft", "energy_above_hull_meV_per_atom": 22, "magnetic_order": "none"}, "notes_on_the_results": {"notes": ["At In1, a coarser mesh of k-points changes the gradient by 8%.", "At In2, a coarser mesh of k-points changes the gradient by 6%.", "By Löwdin's projections, In1's p orbital along the axis of Vzz holds 0.77 electrons, and the two across it 0.95 each on average; In2's p orbital along the axis of Vzz holds 0.78 electrons, and the two across it 0.95 each on average; In3's p orbital along the axis of Vzz holds 1.00 electrons, and the two across it 0.79 each on average. These counts move charge from anions to cations, so they compare only between sites with like neighbours, and to about 0.03 electron. In our tests such counts followed large changes of a gradient, but not always those of about 10%.", "At Mg1, Mg2 and Mg3, a coarser mesh of k-points may change the gradient by up to a quarter, or by 0.04 × 10²¹ V/m² where it is small.", "Where the asymmetry is near 1, Vzz's sign and axis say little."]}, "run_times": {"this_property": ["r²SCAN single point with electric field gradients, 2 runs (11 atoms): 18 s (350 k-points) and 28 s (756 k-points) on 16 vCPUs (AMD EPYC).", "r²SCAN single point (11 atoms, 350 k-points): 18 s on 16 vCPUs (AMD EPYC).", "Together these used 17 vCPU-minutes."]}}